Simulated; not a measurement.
{"formula": "Cs4CuGe2O7", "space_group": "P-1", "property": "magnetic ground state among collinear orders", "method": {"name": "r²SCAN+U (U = 3 eV on Cu)", "program": "dft", "known_error": "It can choose the wrong order, or give one to a crystal that really has none, and on three antiferromagnets of divalent Cu in our tests, r²SCAN with a U made the strongest coupling 1.3 to 1.9 times the measured one. Its competing phases and elements may have used any of our builds. Put on one zero, their energies agreed within 0.13 meV per atom in nine of ten, but about one magnetic run in fifty ended in another state."}, "notes": ["The moments are spins alone, and a site's is that within a sphere whose radius is about 0.4 of its atom's shortest bond.", "A label such as O2 counts that element's sites, in the structure's order.", "In our tests on ten oxides and oxychlorides of divalent Cu, the gap in r²SCAN with a U missed measured ones by 0.4 eV on average, and was from 1.0 too narrow to 0.4 too wide."], "caution": "Some of these results are doubtful; see the notes after them.", "structure": {"cell": {"a": 6.6, "b": 7.636, "c": 7.675, "alpha": 115.5, "beta": 108.56, "gamma": 99.89}, "sites": [["Cs", "2i", 0.1801, 0.7726, 0.4081], ["Cs", "2i", 0.4504, 0.7288, 0.9595], ["Cu", "1a", 0, 0, 0], ["Ge", "2i", 0.2757, 0.2706, 0.4162], ["O", "1h", 0.5, 0.5, 0.5], ["O", "2i", 0.0091, 0.2505, 0.2426], ["O", "2i", 0.2958, 0.2619, 0.6408], ["O", "2i", 0.3, 0.0547, 0.217]], "relaxed_in": "r²SCAN+U (U = 3 eV on Cu)", "starting_structure": "a calculated one from the Open Quantum Materials Database"}, "values": {"magnetic_order": "antiferromagnetic", "kind_of_order_is_decided_in_this_method": false, "net_moment_μB_per_formula_unit": 0.0, "site_moments_μB": {"Cu": [0.64, -0.64], "O2": [0.08, -0.08], "O4": [0.08, -0.08]}, "list_of_orders": [{"order": "the ground state's order (spins opposed in none of the Cu–Cu pairs at 6.60 Å, none at 7.64 Å and all at 7.68 Å)", "energy_meV_per_magnetic_atom": -0.3}, {"order": "spins opposed in none of the Cu–Cu pairs at 6.60 Å, all at 7.64 Å and none at 7.68 Å", "energy_meV_per_magnetic_atom": -0.3}, {"order": "spins opposed in all of the Cu–Cu pairs at 6.60 Å, none at 7.64 Å and all at 7.68 Å", "energy_meV_per_magnetic_atom": -0.3}, {"order": "spins opposed in all of the Cu–Cu pairs at 6.60 Å, all at 7.64 Å and none at 7.68 Å", "energy_meV_per_magnetic_atom": -0.3}, {"order": "parallel spins", "energy_meV_per_magnetic_atom": 0}]}, "ground_state": {"method": "r²SCAN+U", "program": "dft", "energy_above_hull_meV_per_atom": 8}, "notes_on_the_results": {"notes": ["By their coarse meshes of k-points, the list's energies can be several meV off.", "The lowest orders that were compared lie within 1 meV per magnetic atom of each other, so in this method the crystal would order only below about 10 K, if at all, unless other pairs of spins couple more strongly.", "The magnetic order is undecided, since the lowest states are too close to rank with confidence. One of them has a net moment of 1.0 μB per formula unit, and the values are for another. Spins are parallel out to 7.64 Å, and opposed in all of the Cu–Cu pairs at 7.68 Å and in all at 7.80 Å. The spins form alternating (001) layers, 6.2 Å apart. With its spins parallel, the net moment is 1.00 μB per formula unit, which counts the spin outside the spheres too.", "This is the lowest state found from nine collinear starts. The list's distances and energies, per Cu, are from rougher runs with fewer k-points, on the structure relaxed from parallel spins. With the full k-points, and relaxed only where that promised a gain, this state lies 0.3 meV per Cu below parallel spins. Relaxing this order promised next to no gain, so its structure is the one to which the parallel start relaxed. The gap depends on the order: in r²SCAN+U and on the same k-points, another state, with a net moment of 1.0 μB per formula unit, has a gap that is 0.11 eV narrower. The list leaves out further states, from −0.1 up.", "The electrons with a U may settle in several states, and this is the lowest that a search found in this cell."]}}